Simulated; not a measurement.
{"formula": "MgInAlO4", "space_group": "P4_122", "property": "Bader charges", "method": {"name": "r²SCAN, with Bader's analysis of the density", "program": "our DFT code", "known_error": "In our tests on over 100 crystals, our DFT code's and VASP's mean charges of an element differed by 0.01 e in the median, and by about 0.3 e at most, in perchlorates, where our DFT code's match a calculation with all the electrons."}, "notes": ["A Bader charge is not an oxidation state: in a salt it's usually smaller, and in an alloy it also counts how the atoms share the space.", "Our own script averages the atoms' charges, and gives any maximum of the density on a bond between two like atoms of a non-metal or metalloid to those atoms.", "The remaining notes are on the crystal's structure and ground state.", "The gap in r²SCAN is typically 20 to 30% too narrow, by our tests."], "structure": {"cell": {"a": 6.01, "c": 8.382}, "sites": [["Mg", "4a", 0, 0.2541, 0], ["In", "4c", 0.2503, 0.2503, 0.375], ["Al", "4b", 0.5, 0.2535, 0], ["O", "8d", 0.039, 0.2668, 0.7528], ["O", "8d", 0.2671, 0.4764, 0.9782]], "relaxed_in": "r²SCAN", "starting_structure": "a calculated one from the Open Quantum Materials Database"}, "values": {"mean_charges_e": {"Mg": 1.75, "In": 1.87, "Al": 2.59, "O": -1.55}, "mean_basin_volumes_Å3": {"Mg": 4.5, "In": 13.8, "Al": 3.2, "O": 13.5}}, "ground_state": {"method": "r²SCAN", "program": "our DFT code", "energy_above_hull_meV_per_atom": 26, "magnetic_order": "none"}, "run_times": {"this_property": ["Our DFT code, r²SCAN single point with Bader charges (28 atoms, 150 k-points): 43 s on 4 vCPUs (AMD EPYC)."]}}